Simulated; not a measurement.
{"property": "hyperfine couplings of a paramagnetic defect, as ESR and ENDOR would see them", "host": "α-Al₂O₃", "formula": "Al2O3", "defect": "Au on a site of Al", "symbol": "Au_Al", "charge": 0, "spin_S": "1", "method": "Every coupling is calculated by DFT, and not measured, in the plane-wave PAW program VASP 6.6.1 (a patched build), with the tensors as in Szász, Hornos, Marsman and Gali (Phys. Rev. B 88, 075202). Each is under its method's name: the screened hybrid HSE06; DD-PBE0, an unscreened hybrid with a share of 1/ε∞ = 0.322 of exact exchange (with ε∞ from r²SCAN in our DFT code); the meta-GGA r²SCAN; or the GGA PBEsol. With less exact exchange a trapped carrier tends to spread further. The cell has 190 sites, on r²SCAN's lattice from our DFT code, with the Γ point alone, a cutoff of 400 eV and the PAW files Al_GW, Au and O. The starting structure and the spin came from an earlier search over sites, shapes and spins, in r²SCAN and HSE06 in our DFT code. HSE06 relaxed it at that spin, aiming at forces under 0.05 eV/Å. Each method was then made self-consistent at that one structure and spin, from HSE06's orbitals. The contact term includes VASP's perturbative term for the core's polarisation at Au and O, which VASP finds with a GGA's potential in every method. It leaves out the frozen core's polarisation at Al. No quadrupole coupling is given for Au, as the field gradient there depends too much on the PAW file or on spin–orbit coupling. No zero-field splitting is given, since this method can't give one for spins on heavier atoms or on separate anions. The calculation is scalar-relativistic, with no spin–orbit coupling, and so has no g shift and no orbital term. It has no vibrations either. Nuclear spins, moments and abundances are from EasySpin's table, after Stone (IAEA INDC(NDS)-0658 and 0650).", "lab_check": "For transition-metal guests' own nuclei, the method missed its check against 28 measured couplings: HSE06's median error in a coupling's size was 39%, with 8 within 30%. DD-PBE0's was 39%, r²SCAN's 51% and PBEsol's 48%. Even the 16 d³ and d⁵ ions of V to Fe, which have little orbital moment, were all too small in size in HSE06, by 30 to 57%. The 5 d⁷ and d⁸ ions of Co, Ni and Cu, whose orbital term is left out, were all too large, by 15 to 216%. For nuclei other than transition-metal guests' own, the method passed its check against 73 measured couplings of 45 centres: HSE06's median error in a coupling's size was 7%, with 65 within 30%. DD-PBE0's was 7%, r²SCAN's 10% and PBEsol's 19%. HSE06's median error in 16 measured quadrupole couplings' sizes was 8%, and 58 of 71 centres had the point group of their source's model. Signs weren't checked, and many of the measured values were read from abstracts or from others' tables. Another 8 measured centres have no finished calculation.", "known_error": "In tests in HSE06 on a few centres, the largest coupling of the atom with the most spin changed by up to 7% in a cell twice as large (5 centres, in SiC, AlN, Si₃N₄ and HfO₂), by up to 3% with a higher cutoff and finer grids (9 centres), and by under 1% when relaxed further (10). In the first two of those tests, weaker couplings changed by up to 11% and 6%. All of those were at the Γ point. For five more centres in smaller cells of InGaZnO₄, In₂O₃ and ZnO, three of them at a mean-value point, the higher cutoff and finer grids changed none by over 4%. In narrower gaps the spin reaches further, and the errors are larger: for Se⁺ in Si, in PBEsol, 512 sites on a mesh changed the nearest Si's coupling by about 20%, and a weaker one by over a factor of two. Each PAW file was tested on a few small radicals or free ions, against all-electron X2C in PySCF in the same functional, with the coupling's operator by our own code. Each isotope below has VASP's error in a for the worst test with s-like spin, and for the worst with pure p or d spin, whose a comes from polarisation alone, where there was such a test. Those errors are percentages of the all-electron HSE06 value, and a positive one lies on the side away from zero. With p or d spin, much of r²SCAN's and PBEsol's difference from HSE06 in a is this error in the core's treatment, so b and the atoms' spins compare the functionals more fairly. The field gradients weren't tested in that way. Quadrupole couplings of B, Zn, Ga, Ge and In may be somewhat off. Searching 47 defects again, with three times the random moves, found a state that was over 0.1 eV lower at 5 of their 154 stable charges (3%), all in oxides.", "definitions": "Couplings are for H = S·A·I, with the state's whole spin S, and include the sign of the isotope's magnetic moment. The isotropic part a is the contact term. The axial part b is half of the dipolar principal value of largest size, so an axial tensor has a + 2b along its axis and a − b across it. At g = 2, 28.0 MHz splits a line by 1 mT. Vzz is the electric field gradient's principal value of largest size, and η is |Vxx − Vyy|/|Vzz|. In the methods other than HSE06, b and Vzz are from the principal values whose axes lie nearest to HSE06's. An atom's spin is the net spin, in electrons, of all the space that is nearer to it than to any other atom, so a vacancy's is shared among its neighbours. The parts by angular momentum are those within its PAW sphere, which misses much of a diffuse orbital and can take in some of a neighbour's. Places are in Å from the defect's middle. They and the axes are in the Cartesian frame of the primitive cell below. A small v is a vacancy.", "notes": ["Another state, with S = 0, was relaxed too, and in HSE06 lies 0.30 eV above this one.", "Spin lies in the d shell of Au. Except in high-spin d⁵ and octahedral d³, the missing orbital term can change its couplings by up to a factor of three, or even their sign.", "The quadrupole coupling of Al may be somewhat too small, through its PAW file."], "structure_in_HSE06": {"in_words": "One Au lies on a 6-fold site of Al, with 6 O at 2.06 to 2.16 Å.", "atoms_as_element_x_y_z_spin": ["Au 0.00 0.00 0.00 0.97", "O -1.05 -1.56 0.84 0.16", "O 1.88 -0.12 0.84 0.16", "O -0.83 1.69 0.84 0.16", "O -1.56 -0.05 -1.50 0.17", "O 0.82 -1.32 -1.50 0.17", "O 0.73 1.37 -1.50 0.17"]}, "spin_on_all_atoms_by_element": {"HSE06": {"Al": -0.01, "Au": 0.97, "O": 1.04}, "DD-PBE0": {"Al": -0.01, "Au": 0.99, "O": 1.01}, "r²SCAN": {"Al": 0.0, "Au": 0.93, "O": 1.07}, "PBEsol": {"Al": 0.01, "Au": 0.89, "O": 1.1}}, "isotopes": {"¹⁹⁷Au": {"I": "3/2", "γ/2π_MHz/T": 0.741, "Q_barn": 0.547, "natural_abundance_percent": 100.0, "tests_on_radicals": {"with pure d spin": {"all_electron_a_in_HSE06_MHz": -179, "VASP's_error_percent": {"HSE06": -9, "PBEsol": 14}}, "with s-like spin": {"all_electron_a_in_HSE06_MHz": 2786, "VASP's_error_percent": {"HSE06": 5, "r²SCAN": 8, "PBEsol": 12}}, "VASP's_error_in_b_in_HSE06_percent": 25}}, "¹⁷O": {"I": "5/2", "γ/2π_MHz/T": -5.774, "Q_barn": -0.0256, "natural_abundance_percent": 0.038, "tests_on_radicals": {"with s-like spin": {"all_electron_a_in_HSE06_MHz": -275, "VASP's_error_percent": {"HSE06": 3, "r²SCAN": 15, "PBEsol": 6}}, "with pure p spin": {"all_electron_a_in_HSE06_MHz": -58.8, "VASP's_error_percent": {"HSE06": 5, "r²SCAN": 69, "PBEsol": 19}}, "VASP's_error_in_b_in_HSE06_percent": 2}}, "²⁷Al": {"I": "5/2", "γ/2π_MHz/T": 11.103, "Q_barn": 0.1466, "natural_abundance_percent": 100.0, "tests_on_radicals": {"with s-like spin": {"all_electron_a_in_HSE06_MHz": 640, "VASP's_error_percent": {"HSE06": -1, "r²SCAN": -5, "PBEsol": 0}}, "with pure p spin": {"all_electron_a_in_HSE06_MHz": -118, "VASP's_error_percent": {"HSE06": 4, "r²SCAN": 11, "PBEsol": -4}}, "VASP's_error_in_b_in_HSE06_percent": 0}}}, "about_the_shells": "No symmetry was imposed on the runs. The approximate point group has those of the crystal's operations that keep the nearby atoms within 0.07 Å (0.2 Å in a flexible network, if its bonds match), and the main spins and their couplings within 15%, in HSE06 or on a mesh if one was run. Spins and tensors are averaged over it, since the supercell and its k-point often have less symmetry than the defect. Where they split like nuclei by more than that, the group found is too low. A shell is the nuclei of one element that lie about as far from the defect's middle and whose principal values match within about 5% of the largest, by symmetry or by chance. Its values are their mean, and its place, neighbours and axis are those of one of them. Only the defect's own atoms, those with the most spin and the most strongly coupled are given, and none that lies nearly as close to the defect's image in the next cell. The values are for one frozen structure, whose spin can be gathered on fewer atoms than ESR finds. A real centre that hops or tunnels between like distortions shows their average, and one on another of the host's sites may differ.", "approximate_point_group": "C3", "shells": [{"nucleus": "¹⁹⁷Au", "count": 1, "role": "the defect's own and the one with the most spin in HSE06", "place_Å": "0.00 0.00 0.00", "neighbours": "6 O at 2.06 to 2.16 Å", "spin_on_each_atom": {"HSE06": 0.967, "DD-PBE0": 0.993, "r²SCAN": 0.933, "PBEsol": 0.889}, "spin_in_its_sphere_in_HSE06": {"s": -0.022, "p": -0.017, "d": 0.982}, "isotropic_a_MHz": {"HSE06": -149, "DD-PBE0": -162, "r²SCAN": -128, "PBEsol": -93.0}, "core's_part_of_a_in_HSE06_MHz": -88.8, "axial_b_MHz": {"HSE06": -1.61, "DD-PBE0": -1.66, "r²SCAN": -1.5, "PBEsol": -1.43}, "principal_values_in_HSE06_MHz": [-152, -147, -147], "axis_of_b_in_HSE06": "0.00 0.00 1.00"}, {"nucleus": "¹⁷O", "count": 3, "place_Å": "-1.56 -0.05 -1.50", "from_the_nearest_atom_with_the_most_spin_Å": 2.16, "neighbours": "3 Al at 1.84 to 2.00 Å and 1 Au at 2.16 Å", "spin_on_each_atom": {"HSE06": 0.167, "DD-PBE0": 0.164, "r²SCAN": 0.169, "PBEsol": 0.172}, "spin_in_its_sphere_in_HSE06": {"s": 0.009, "p": 0.147}, "isotropic_a_MHz": {"HSE06": -36.5, "DD-PBE0": -38.0, "r²SCAN": -39.6, "PBEsol": -32.4}, "core's_part_of_a_in_HSE06_MHz": 12.2, "axial_b_MHz": {"HSE06": -15.2, "DD-PBE0": -15.2, "r²SCAN": -15.1, "PBEsol": -14.7}, "principal_values_in_HSE06_MHz": [-67.0, -21.3, -21.3], "axis_of_b_in_HSE06": "0.62 0.15 0.77", "quadrupole_coupling_eQVzz/h_MHz": {"HSE06": 2.84, "DD-PBE0": 2.84, "r²SCAN": 2.7, "PBEsol": 2.7}, "η_in_HSE06": 0.87}, {"nucleus": "¹⁷O", "count": 3, "place_Å": "-0.83 1.69 0.84", "from_the_nearest_atom_with_the_most_spin_Å": 2.06, "neighbours": "3 Al at 1.82 to 1.95 Å and 1 Au at 2.06 Å", "spin_on_each_atom": {"HSE06": 0.157, "DD-PBE0": 0.155, "r²SCAN": 0.16, "PBEsol": 0.16}, "spin_in_its_sphere_in_HSE06": {"s": 0.009, "p": 0.138}, "isotropic_a_MHz": {"HSE06": -33.8, "DD-PBE0": -35.4, "r²SCAN": -36.7, "PBEsol": -28.6}, "core's_part_of_a_in_HSE06_MHz": 11.4, "axial_b_MHz": {"HSE06": -14.4, "DD-PBE0": -14.5, "r²SCAN": -14.5, "PBEsol": -13.8}, "principal_values_in_HSE06_MHz": [-62.7, -19.4, -19.3], "axis_of_b_in_HSE06": "-0.42 0.88 0.21", "quadrupole_coupling_eQVzz/h_MHz": {"HSE06": -3.73, "DD-PBE0": -3.72, "r²SCAN": -3.68, "PBEsol": -3.69}, "η_in_HSE06": 0.79}, {"nucleus": "²⁷Al", "count": 1, "place_Å": "0.00 0.00 -2.74", "from_the_nearest_atom_with_the_most_spin_Å": 2.74, "neighbours": "6 O at 1.86 to 2.00 Å", "spin_on_each_atom": {"HSE06": -0.004, "DD-PBE0": -0.005, "r²SCAN": -0.004, "PBEsol": -0.003}, "spin_in_its_sphere_in_HSE06": {"s": -0.001, "p": -0.002, "d": -0.001}, "isotropic_a_MHz": {"HSE06": -4.37, "DD-PBE0": -4.46, "r²SCAN": -4.56, "PBEsol": -4.5}, "axial_b_MHz": {"HSE06": 0.49, "DD-PBE0": 0.5, "r²SCAN": 0.49, "PBEsol": 0.47}, "principal_values_in_HSE06_MHz": [-4.86, -4.86, -3.39], "axis_of_b_in_HSE06": "0.00 0.00 1.00", "quadrupole_coupling_eQVzz/h_MHz": {"HSE06": 3.62, "DD-PBE0": 3.65, "r²SCAN": 3.45, "PBEsol": 3.48}, "η_in_HSE06": 0.0}, {"nucleus": "²⁷Al", "count": 3, "place_Å": "-0.01 2.80 -0.54", "from_the_nearest_atom_with_the_most_spin_Å": 2.85, "neighbours": "6 O at 1.84 to 1.97 Å", "spin_on_each_atom": {"HSE06": -0.004, "DD-PBE0": -0.004, "r²SCAN": -0.003, "PBEsol": -0.002}, "spin_in_its_sphere_in_HSE06": {"s": -0.001, "p": -0.002, "d": -0.001}, "isotropic_a_MHz": {"HSE06": -4.02, "DD-PBE0": -4.1, "r²SCAN": -4.24, "PBEsol": -4.0}, "axial_b_MHz": {"HSE06": 0.49, "DD-PBE0": 0.5, "r²SCAN": 0.49, "PBEsol": 0.47}, "principal_values_in_HSE06_MHz": [-4.69, -4.35, -3.03], "axis_of_b_in_HSE06": "0.00 0.99 -0.17", "quadrupole_coupling_eQVzz/h_MHz": {"HSE06": -2.05, "DD-PBE0": -2.07, "r²SCAN": -1.96, "PBEsol": -1.98}, "η_in_HSE06": 0.26}, {"nucleus": "¹⁷O", "count": 3, "place_Å": "3.89 -1.41 0.78", "from_the_nearest_atom_with_the_most_spin_Å": 4.21, "neighbours": "4 Al at 1.83 to 2.00 Å", "spin_on_each_atom": {"HSE06": 0.009, "DD-PBE0": 0.008, "r²SCAN": 0.011, "PBEsol": 0.012}, "spin_in_its_sphere_in_HSE06": {"s": 0.001, "p": 0.007}, "isotropic_a_MHz": {"HSE06": -2.71, "DD-PBE0": -2.63, "r²SCAN": -3.22, "PBEsol": -3.03}, "core's_part_of_a_in_HSE06_MHz": 0.6, "axial_b_MHz": {"HSE06": -0.86, "DD-PBE0": -0.81, "r²SCAN": -1.0, "PBEsol": -1.06}, "principal_values_in_HSE06_MHz": [-4.44, -1.89, -1.8], "axis_of_b_in_HSE06": "0.81 -0.57 -0.16", "quadrupole_coupling_eQVzz/h_MHz": {"HSE06": 2.17, "DD-PBE0": 2.17, "r²SCAN": 2.05, "PBEsol": 2.01}, "η_in_HSE06": 0.87}, {"nucleus": "¹⁷O", "count": 3, "place_Å": "-3.13 0.12 -3.57", "from_the_nearest_atom_with_the_most_spin_Å": 4.75, "neighbours": "4 Al at 1.85 to 1.97 Å", "spin_on_each_atom": {"HSE06": 0.009, "DD-PBE0": 0.008, "r²SCAN": 0.011, "PBEsol": 0.013}, "spin_in_its_sphere_in_HSE06": {"p": 0.007}, "isotropic_a_MHz": {"HSE06": -1.71, "DD-PBE0": -1.68, "r²SCAN": -2.18, "PBEsol": -1.83}, "core's_part_of_a_in_HSE06_MHz": 0.61, "axial_b_MHz": {"HSE06": -0.85, "DD-PBE0": -0.79, "r²SCAN": -0.99, "PBEsol": -1.08}, "principal_values_in_HSE06_MHz": [-3.41, -0.87, -0.85], "axis_of_b_in_HSE06": "0.57 -0.10 0.81", "quadrupole_coupling_eQVzz/h_MHz": {"HSE06": 2.6, "DD-PBE0": 2.62, "r²SCAN": 2.47, "PBEsol": 2.38}, "η_in_HSE06": 0.47}, {"nucleus": "²⁷Al", "count": 3, "place_Å": "-2.43 1.39 1.66", "from_the_nearest_atom_with_the_most_spin_Å": 3.25, "neighbours": "6 O at 1.82 to 1.99 Å", "spin_on_each_atom": {"HSE06": 0.0, "DD-PBE0": 0.0, "r²SCAN": 0.0, "PBEsol": 0.001}, "spin_in_its_sphere_in_HSE06": {"s": -0.001, "d": 0.001}, "isotropic_a_MHz": {"HSE06": -2.37, "DD-PBE0": -2.51, "r²SCAN": -2.45, "PBEsol": -1.85}, "axial_b_MHz": {"HSE06": 0.38, "DD-PBE0": 0.38, "r²SCAN": 0.36, "PBEsol": 0.37}, "principal_values_in_HSE06_MHz": [-2.97, -2.52, -1.61], "axis_of_b_in_HSE06": "0.82 -0.20 -0.54", "quadrupole_coupling_eQVzz/h_MHz": {"HSE06": -3.36, "DD-PBE0": -3.39, "r²SCAN": -3.27, "PBEsol": -3.3}, "η_in_HSE06": 0.87}], "agreement_between_methods": {"about": "Each is against HSE06. The overlap is 1 − Σ|s − s′|/Σ(|s| + |s′|) over all atoms, and is 1 where their spins are the same. The counts and the mean are over the shells above that have a principal value of 5 MHz or more in HSE06, and the mean is of the changes' sizes, in the principal value whose axis lies nearest to that of HSE06's largest.", "DD-PBE0": {"overlap_of_the_atoms'_spins": 0.99, "shells_with_the_same_sign_of_a": "3 of 3", "same_strongest_shell": true, "mean_change_in_the_largest_principal_value_percent": 5}, "r²SCAN": {"overlap_of_the_atoms'_spins": 0.98, "shells_with_the_same_sign_of_a": "3 of 3", "same_strongest_shell": true, "mean_change_in_the_largest_principal_value_percent": 8}, "PBEsol": {"overlap_of_the_atoms'_spins": 0.96, "shells_with_the_same_sign_of_a": "3 of 3", "same_strongest_shell": true, "mean_change_in_the_largest_principal_value_percent": 18}}, "host_crystal": {"space_group": "R-3c", "primitive_cell_Å": ["-4.7596 0.0000 0.0000", "2.3798 -4.1219 0.0000", "-2.3798 1.3740 4.3321"], "supercell_matrix": [[-2, -3, -1], [0, 2, -1], [3, 0, -1]], "nearest_image_Å": 12.7}, "run_times": ["a rough start in PBEsol or PBEsol+U, an HSE06 relaxation, and the couplings in HSE06 and then in the three other methods, in VASP (190 atoms): 3,365 s on 16 vCPUs (Intel Xeon).", "a rough start in PBEsol or PBEsol+U and an HSE06 relaxation of the other state, in VASP (190 atoms): 2,095 s on 16 vCPUs (AMD EPYC)."]}